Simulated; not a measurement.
{"fragment": "CH3I", "formula": "CH3I", "face": "γ-TiAl(110)", "about": "Part of a network of reactions for the thermal atomic layer deposition of TiAl on itself. The slab was cut from the crystal at rev-vdW-DF2's lattice (a = 2.808, c = 4.064 Å), and is 8.4 Å thick, with its lowest 57% of atoms held and Al outermost. Its indices are those of the usual four-atom cell, whose a is √2 times that one. In rev-vdW-DF2 it had the lowest surface energy, by only 1 to 3%, of 8 endings of 5 low-index faces that aren't polar, each in its smallest cell, at chemical potentials midway between those of the film's equilibria with its two neighbouring solids. In rev-vdW-DF2's tests of this slab with Cl, CO and an adatom, a finer k-mesh than the energies' moved an energy of adsorption by up to 0.02 eV (1.3%), a wider cell (where the site was the same) by 0.02 eV (1.4%), and more held layers by 0.09 eV (6.0%), where the percentages are of those energies' mean size. The film is taken to be this form of the crystal, though it may grow in another, or be amorphous. The clean slab has no moment in rev-vdW-DF2, but r²SCAN+rVV10 has a magnetic state that is 5 meV an atom lower, which isn't used.", "method": "Plane-wave PAW DFT. rev-vdW-DF2 made the structures and vibrations, from starts that learned potentials proposed, and r²SCAN+rVV10, optB88-vdW and RPBE are single points on those structures. optB88-vdW is close kin to rev-vdW-DF2, so their agreement shows little, and RPBE has no dispersion, so it binds large fragments too weakly. A star marks what is adsorbed. Each fragment is alone in its cell on a clean face, where a film that grows is crowded and rough. Energies are electronic, with no zero-point energy unless they say so. The slab is Al48Ti36, with its lowest 48 atoms held, in a cell of 1.37 nm² by 25 Å, with a dipole correction. Its k-mesh is 2×2 shifted for structures and 3×3 for energies, which are extrapolated from a Gaussian smearing of 0.2 eV. Each energy had a search for lower electronic states. rev-vdW-DF2's also tested for a magnet, and the other methods have spin only where it found one. Free molecules and solids were relaxed in rev-vdW-DF2 too, in cells and meshes of their own, and each method has one cutoff for them and the slab. Atoms count as bonded within 1.22 times the sum of their covalent radii plus 0.1 Å, and hollows of different stacking aren't told apart. Wavenumbers are with the slab held still, so by the reduced mass the stretch of a bond to one of its atoms is too low, by up to about half where that atom is much the lighter.", "search": "The learned potential PET-MAD relaxed 40 starts, which were made by docking it at random sites. It then tried 16 changes to the lowest. Another learned potential relaxed 96 more starts. DFT relaxed 5 of the proposed structures.", "known_errors": ["Against 9 binding energies of H, O and small molecules on Ru, Rh and Ir, derived from measurements, the mean absolute error was 0.33 eV (29% of the mean size) in rev-vdW-DF2, 0.49 (43%) in r²SCAN+rVV10, 0.33 (29%) in optB88-vdW and 0.29 (25%) in RPBE. In rev-vdW-DF2, all of them were too strong. RPBE's error is mostly that of NH₃ and two alkanes, which it binds too weakly or not at all. In rev-vdW-DF2, 7 differences between them of over 0.2 eV (0.61 on average) were 25% off, and 100% had the right sign. So rev-vdW-DF2 missed our pass mark (0.2 eV and 25%, with differences under 50% off and 85% right in sign). Trends between faces are barely tested. No measured case had a halogen, a precursor or a large ligand, or was on Mo or a compound.", "A random 75 early fragments were searched again, about three times as hard and from another seed. In rev-vdW-DF2 that found a state over 0.1 eV lower (3% of a mean formation energy) in 6 of them, by at most 0.8 eV. The larger ones among them had had about 50 to 65 starts on PET-MAD, where later ones have 112."], "adsorption_energy_eV": {"reaction": "CH3I(g) → CH3I*", "rev-vdW-DF2": -0.42, "r²SCAN+rVV10": -0.44, "optB88-vdW": -0.46, "RPBE": -0.01, "range": "0.45 eV, 135% of their mean size (0.04 eV without RPBE)", "signs": "too near zero to tell"}, "formation_energy_eV": {"reaction": "CH4(g) + HI(g) → CH3I* + H2(g)", "rev-vdW-DF2": 0.24, "r²SCAN+rVV10": 0.29, "optB88-vdW": 0.17, "RPBE": 0.73, "range": "0.56 eV, 157% of their mean size (0.12 eV without RPBE)", "signs": "agree"}, "desorption": {"about": "Whole, by detailed balance with an ideal gas, assuming that every collision sticks with no barrier, on 15 sites a nm². It may react sooner. The adsorbate's atoms vibrate harmonically on a rigid slab, with imaginary modes and those under 50 cm⁻¹ raised to that, which understates the entropy of what is loosely bound.", "°C": [200, 300, 400], "rev-vdW-DF2_zero_point_change_on_adsorbing_eV": 0.02, "free_energy_of_adsorption_at_10_Pa_eV": {"rev-vdW-DF2": [0.67, 0.88, 1.09], "r²SCAN+rVV10": [0.64, 0.86, 1.07], "optB88-vdW": [0.62, 0.84, 1.05]}, "log10_rate_constant_per_s": {"rev-vdW-DF2": [10.9, 11.5, 11.9], "r²SCAN+rVV10": [10.7, 11.3, 11.7], "optB88-vdW": [10.5, 11.1, 11.6], "range": [0.4, 0.4, 0.3]}, "unbound_at_this_structure_or_too_weakly_bound_for_a_rate_in": ["RPBE"]}, "in_rev-vdW-DF2": {"bonded": "I to 1 Al", "bonds_to_the_slab_Å": {"I5–Al(s)": [3.08]}, "own_bonds_Å": {"C1–H2": 1.09, "C1–H3": 1.09, "C1–H4": 1.09, "C1–I5": 2.16}, "bader_charge_e": -0.02, "bader_charges_e": {"C1": -0.16, "H2": 0.06, "H3": 0.05, "H4": 0.06, "I5": -0.03}, "work_function_eV": {"clean": 4.29, "with_it": 3.9}, "largest_move_of_a_slab_atom_Å": 0.06, "wavenumbers_cm-1": "19 20 41 44 70 100 499 866 880 1225 1400 1403 2975 3088 3105", "structure_Å": "C1 0.00 0.00 3.32; H2 0.46 -0.93 2.99; H3 0.21 0.21 4.38; H4 0.26 0.84 2.67; I5 -2.14 -0.26 3.13; Al(s) -2.04 -0.29 0.06"}, "run_times": ["a search for a fragment's poses with the learned potential PET-MAD (89 atoms): 241 s on 16 vCPUs (Intel Xeon).", "relaxations with a learned potential, and not DFT (89 atoms): 9 s on one shared H100.", "rev-vdW-DF2 relaxation of a slab, 6 runs (84 to 89 atoms): 24 to 409 s each on 16 vCPUs (AMD EPYC, Intel Xeon).", "rev-vdW-DF2 single point on a slab, with a search for lower electronic states, 3 runs (84 to 89 atoms): 22 to 875 s each on 16 vCPUs (AMD EPYC, Intel Xeon).", "r²SCAN+rVV10 single point on a slab, with a search for lower electronic states, 2 runs (84 to 89 atoms): 85 to 305 s each on 16 vCPUs (AMD EPYC, Intel Xeon).", "optB88-vdW single point on a slab, with a search for lower electronic states, 2 runs (84 to 89 atoms): 35 to 52 s each on 16 vCPUs (AMD EPYC).", "RPBE single point on a slab, with a search for lower electronic states, 2 runs (84 to 89 atoms): 26 to 56 s each on 16 vCPUs (AMD EPYC).", "rev-vdW-DF2 force constants of an adsorbate by finite differences in the DFT code (89 atoms): 741 s on 16 vCPUs (Intel Xeon)."]}